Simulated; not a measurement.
{"step": "SiHCH2CHCH2* → SiCH2CHCH2* + H*", "face": "NiSi(010)", "about": "Part of a network of reactions for the thermal atomic layer deposition of NiSi on itself. The slab was cut from the crystal at rev-vdW-DF2's lattice (a = 5.156, b = 3.364, c = 5.600 Å), and is 6.7 Å thick, with its lowest 40% of atoms held and Ni and Si outermost. In rev-vdW-DF2 its surface energy is 16% above that of the lowest face that was tried, (111), at chemical potentials midway between those of the film's equilibria with its two neighbouring solids. In rev-vdW-DF2's tests of this slab with Cl, CO and an adatom, a finer k-mesh than the energies' moved an energy of adsorption by up to 0.01 eV (0.9%), a wider cell (where the site was the same) by 0.05 eV (3.9%), and more held layers by 0.03 eV (2.3%), where the percentages are of those energies' mean size. Large adsorbates in the wide cell also shift the top atoms sideways, by up to 0.5 Å, which those tests don't cover. ", "method": "Plane-wave PAW DFT in our DFT code. rev-vdW-DF2 made the structures and vibrations, from starts that learned potentials proposed, and r²SCAN+rVV10, optB88-vdW and RPBE are single points on those structures. optB88-vdW is close kin to rev-vdW-DF2, so their agreement shows little, and RPBE has no dispersion, so it binds large fragments too weakly. A star marks what is adsorbed. Each fragment is alone in its cell on a clean face, where a film that grows is crowded and rough. Energies are electronic, with no zero-point energy unless they say so. The slab is Ni40Si40, with its lowest 32 atoms held, in a cell of 1.16 nm² by 22.5 Å, with a dipole correction. Its k-mesh is 2×2 shifted for structures and 3×3 shifted for energies, which are extrapolated from a Gaussian smearing of 0.2 eV. Each energy had a search for lower electronic states. rev-vdW-DF2's also tested for a magnet, and the other methods have spin only where it found one. Wavenumbers are with the slab held still, so by the reduced mass the stretch of a bond to one of its atoms is too low, by up to about half where that atom is much the lighter. Reactants and products are each at their lowest found, and apart, from runs that aren't among those timed here. Atoms count as bonded within 1.22 times the sum of their covalent radii plus 0.1 Å, and hollows of different stacking aren't told apart.", "search": "The learned potential PET-MAD began 18 scans and 40 guesses with the bonds half made, and refined the lowest, which it also tried at 24 other places. Another learned potential climbed from 32 copies of the lowest tops. DFT tried 3 of the lowest paths, and a lower one may exist. Moves between sites and conformers are taken to be faster than the step. One calculator jumped between all these structures, which is the likely cause of any warning on its trajectory's energy.", "known_errors": ["Against 15 barriers of small molecules on Ru, Rh, Ir and NiAl, derived from measurements (three are those of functionals that match molecular beams, one of them RPBE), the mean absolute error was 0.41 eV (46% of the mean size) in rev-vdW-DF2, 0.50 (55%) in r²SCAN+rVV10, 0.35 (39%) in optB88-vdW and 0.16 (18%) in RPBE. On average rev-vdW-DF2 put the 7 from the gas 0.56 eV (77%) too low, the 5 splittings on the surface 0.29 eV (31%) too low and the 3 recombinations 0.28 eV (22%) too high. In rev-vdW-DF2, 29 differences between them of over 0.2 eV (0.87 on average) were 58% off, and 86% had the right sign. So rev-vdW-DF2 missed our pass mark (0.2 eV and 25%, with differences under 50% off and 85% right in sign). RPBE met it. Trends between faces are barely tested. No measured case had a halogen, a precursor or a large ligand, or was on Mo or a silicide.", "A random 162 steps were searched again on PET-MAD alone, about three times as hard and from another seed. In rev-vdW-DF2 its top was over 0.1 eV lower (about 14% of a typical barrier) in 24, and that much higher in 11. Only 10 of the lower ones were converged saddles that lead to the products, and those were at most 0.5 eV lower.", "As a test of the program alone, VASP made r²SCAN+rVV10 single points on the same structures for 1099 steps of smaller fragments without spin. Its barriers differed from our DFT code's by a mean 0.004 eV (0.6% of their mean size), and by at most 0.03."], "outcome": "The top is a saddle that was converged on DFT's forces, with a negative curvature along its mode. DFT relaxations from its two sides gave the structures before and after it. Those could stop at 0.05 eV/Å, so either may be a shelf and no true minimum.", "top_above_the_reactants_eV": {"rev-vdW-DF2": 0.57, "r²SCAN+rVV10": 0.6, "optB88-vdW": 0.66, "RPBE": 0.64, "range": "0.09 eV, 15% of their mean size (0.09 eV without RPBE)"}, "reaction_energy_eV": {"rev-vdW-DF2": 0.0, "r²SCAN+rVV10": -0.06, "optB88-vdW": 0.05, "RPBE": 0.07, "range": "0.13 eV, of values near zero (0.11 eV without RPBE)", "signs": "differ"}, "rates": {"about": "By transition-state theory, at kT/h over the highest in free energy of the top and the two sides, with no tunnelling, diffusion or count of equivalent paths. Where two fragments meet, a constant is per site, and is to be multiplied by both coverages. The adsorbate's atoms vibrate harmonically on a rigid slab, with imaginary modes and those under 50 cm⁻¹ raised to that, which understates the entropy of what is loosely bound.", "°C": [200, 300, 400], "forward": {"rev-vdW-DF2_zero_point_change_to_the_top_eV": -0.11, "rev-vdW-DF2_prefactor_over_the_top_at_300_°C_per_s": "6.8e+12", "log10_rate_constant_per_s": {"rev-vdW-DF2": [7.9, 8.8, 9.4], "r²SCAN+rVV10": [7.5, 8.5, 9.2], "optB88-vdW": [6.9, 8.0, 8.8], "RPBE": [7.1, 8.2, 8.9], "range": [1.0, 0.8, 0.6], "range_without_RPBE": [1.0, 0.8, 0.6]}}, "backward": {"rev-vdW-DF2_zero_point_change_to_the_top_eV": -0.09, "rev-vdW-DF2_prefactor_over_the_top_at_300_°C_per_s": "6.5e+12", "log10_rate_constant_per_s": {"rev-vdW-DF2": [7.7, 8.6, 9.3], "r²SCAN+rVV10": [6.6, 7.7, 8.5], "optB88-vdW": [7.3, 8.3, 9.0], "RPBE": [7.7, 8.6, 9.3], "range": [1.1, 0.9, 0.8], "range_without_RPBE": [1.1, 0.9, 0.8]}}}, "in_rev-vdW-DF2": {"apart": {"SiHCH2CHCH2*": "C to 1 Si (×2); Si to 1 Ni and 2 Si", "SiCH2CHCH2*": "C to 1 Si (×2); Si to 1 Ni and 2 Si", "H*": "H to 1 Si"}, "along_the_path": {"before": {"eV_against_the_top_on_the_structures_mesh": -0.57, "parting_Si9–H10_Å": 1.5, "bonded": "C to 1 Si (×2); Si to 1 Ni and 2 Si"}, "top": {"eV_against_the_top_on_the_structures_mesh": 0.0, "parting_Si9–H10_Å": 1.82, "bonded": "C to 1 Si (×2); Si to 1 Ni and 2 Si; H to 1 Si"}, "after": {"eV_against_the_top_on_the_structures_mesh": -0.4, "parting_Si9–H10_Å": 3.19, "bonded": "C to 1 Si (×2); Si to 1 Ni and 2 Si; H to 1 Si"}}, "at_the_top": {"bonds_to_the_slab_Å": {"C1–Si(s)": [1.98], "C4–Si(s)": [1.94], "Si9–Ni(s)": [2.27], "Si9–Si(s)": [2.37, 2.66], "H10–Si(s)": [1.76]}, "own_bonds_Å": {"C1–C4": 1.55, "C4–C6": 1.54, "C6–Si9": 1.96, "Si9–H10": 1.82}, "bader_charge_e": -1.17, "bader_charges_e": {"C1": -0.59, "C4": -0.6, "C6": -0.6, "Si9": 1.03}, "work_function_eV": {"clean": 5.01, "with_it": 4.51}, "d_band_centre_of_the_bonded_atoms_when_clean_eV": -1.77, "largest_move_of_a_slab_atom_Å": 0.19, "wavenumbers_cm-1": "639i 146 179 216 258 298 308 344 470 515 595 689 711 744 868 952 976 989 995 1032 1103 1167 1308 1381 1392 2756 2923 2941 2979 3003", "structure_Å": "C1 0.00 0.00 1.82; H2 0.97 -0.48 2.03; H3 -0.69 -0.22 2.65; C4 0.14 1.52 1.57; H5 -0.87 1.88 1.25; C6 0.62 2.53 2.63; H7 1.57 2.23 3.11; H8 -0.13 2.74 3.41; Si9 0.95 4.01 1.38; H10 0.94 5.83 1.44; Si(s) -0.81 -0.65 0.14; Si(s) 1.24 1.76 -0.01; Si(s) -0.96 4.41 0.05; Ni(s) 2.68 3.55 -0.02; Si(s) 1.28 6.90 0.08"}}, "run_times": ["a search for a fragment's poses with the learned potential PET-MAD (90 atoms): 635 s on 16 vCPUs (Intel Xeon).", "a search for a step's saddles with the learned potential PET-MAD (90 atoms): 1,038 s on 16 vCPUs (AMD EPYC).", "rev-vdW-DF2 search for a saddle and its ends in our DFT code, with the learned potential PET-MAD choosing the steps (90 atoms): 953 s on 16 vCPUs (Intel Xeon).", "rev-vdW-DF2 relaxation of a slab in our DFT code (80 atoms): 40 s on 16 vCPUs (Intel Xeon).", "rev-vdW-DF2 single point on a slab in our DFT code, with a search for lower electronic states, 3 runs (80 to 90 atoms): 25 to 368 s each on 16 vCPUs (AMD EPYC, Intel Xeon).", "r²SCAN+rVV10 single point on a slab in our DFT code, with a search for lower electronic states, 2 runs (80 to 90 atoms): 128 to 243 s each on 16 vCPUs (AMD EPYC, Intel Xeon).", "optB88-vdW single point on a slab in our DFT code, with a search for lower electronic states, 2 runs (80 to 90 atoms): 48 to 74 s each on 16 vCPUs (Intel Xeon).", "RPBE single point on a slab in our DFT code, with a search for lower electronic states, 2 runs (80 to 90 atoms): 28 to 45 s each on 16 vCPUs (AMD EPYC, Intel Xeon).", "searches for saddles and their ends with a learned potential, and not DFT (90 atoms): 23 s on one shared H100.", "rev-vdW-DF2 force constants of an adsorbate by finite differences in our DFT code, 2 runs (90 atoms): 343 to 1,089 s each on 16 vCPUs (AMD EPYC, Intel Xeon)."]}